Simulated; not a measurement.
{"formula": "EuB2O4", "space_group": "Pbcn", "property": "phonon spectrum", "method": {"name": "harmonic phonons by finite displacements in r²SCAN", "program": "The DFT code for the forces and phonopy 4.13 for the interpolation, with our own scripts for the force constants and sums", "known_error": "In our tests of r²SCAN on magnetic insulators, mostly with a U, the highest optical frequency at Γ, without any longitudinal shift, was typically 1% from the measured one and at worst 35% (17 crystals), and the entropy, which lacks the spins' part, up to 22% too low (4)."}, "notes": ["The force constants are from frozen waves at 8 distinct wavevectors, on a superlattice that is at least 8 Å across.", "The LO–TO splitting is from Born charges and ε∞ found by perturbation theory with PBEsol+U, on the crystal as relaxed in PBEsol+U, with a U of 8.8 eV on Eu, so the longitudinal modes and the highest frequency are less sure than the rest.", "On a superlattice under 10 Å across the displacements may be off by 5% or more, since it has few of the long waves on which they rest.", "The sums over the modes are given whether or not the crystal survives to each temperature, and leave out anharmonicity, thermal expansion and the spins' part.", "An instability between the calculated wavevectors could be missed, as could a weak one to a uniform strain.", "The Debye temperature is that of a Debye spectrum with the same mean frequency, and can lie far from the usual one, which rests on the sound waves.", "The dispersion's lines are in the reciprocal axes of the conventional cell, and run from Γ up to the wave that doubles the primitive cell. A point with * is interpolated, which is least sure for the lowest branches, and can make a real mode imaginary. At ζ = 0 the longitudinal modes have their shift for that direction. On a superlattice under 10 Å across, a low mode with * can be off by half or more, as one was in our test of HfVGe.", "Wavevectors q are in the reciprocal axes of the conventional cell.", "The remaining notes are on the crystal's structure and ground state.", "r²SCAN can make the volume of a compound of divalent Eu 5% too small.", "r²SCAN puts europium's filled 4f states too high, so the real gap may be much wider than r²SCAN's.", "r²SCAN can choose the wrong magnetic order, or give one to a crystal that really has none."], "caution": "The crystal's structure or ground state is in some doubt; see the notes after the results.", "values": {"has_imaginary_modes": false, "highest_frequency_cm-1": 1575, "optical_frequencies_at_gamma_cm-1": [40, 63, 63, 67, 74, 87, 90, 92, 93, 98, 119, 119, 128, 134, 139, 141, 145, 146, 149, 154, 159, 172, 179, 186, 194, 199, 201, 211, 215, 255, 259, 285, 288, 304, 308, 309, 314, 366, 375, 378, 385, 627, 630, 631, 632, 656, 656, 657, 659, 664, 665, 691, 691, 704, 706, 709, 712, 718, 720, 745, 748, 1081, 1082, 1084, 1084, 1154, 1154, 1156, 1156, 1177, 1182, 1184, 1185, 1392, 1395, 1406, 1435, 1442, 1465, 1472, 1575], "frequencies_at_zone_boundary_cm-1": {"q = (1/2, 0, 0)": [27, 27, 52, 52, 70, 70, 74, 74, 82, 82, 91, 91, 97, 97, 121, 121, 133, 133, 136, 136, 150, 150, 157, 157, 182, 182, 196, 196, 207, 207, 226, 226, 257, 257, 286, 286, 308, 308, 309, 309, 376, 376, 376, 376, 629, 629, 631, 631, 656, 656, 658, 658, 664, 664, 691, 691, 705, 705, 711, 711, 719, 719, 746, 746, 1082, 1082, 1084, 1084, 1154, 1154, 1156, 1156, 1181, 1181, 1184, 1184, 1399, 1399, 1439, 1439, 1469, 1469, 1572, 1572], "q = (0, 0, 1/2)": [45, 45, 46, 46, 76, 76, 76, 76, 84, 84, 90, 90, 101, 101, 115, 115, 132, 132, 142, 142, 151, 151, 158, 158, 177, 177, 189, 189, 221, 221, 235, 235, 265, 265, 275, 275, 309, 309, 311, 311, 370, 370, 382, 382, 628, 628, 632, 632, 656, 656, 658, 658, 684, 684, 689, 689, 707, 707, 709, 709, 733, 733, 741, 741, 1083, 1083, 1083, 1083, 1155, 1155, 1155, 1155, 1180, 1180, 1185, 1185, 1396, 1396, 1449, 1449, 1455, 1455, 1456, 1456], "q = (1/2, 0, 1/2)": [59, 59, 59, 59, 67, 67, 67, 67, 92, 92, 92, 92, 101, 101, 101, 101, 137, 137, 137, 137, 157, 157, 157, 157, 184, 184, 184, 184, 229, 229, 229, 229, 270, 270, 270, 270, 309, 309, 309, 309, 376, 376, 376, 376, 630, 630, 630, 630, 657, 657, 657, 657, 686, 686, 686, 686, 708, 708, 708, 708, 736, 736, 736, 736, 1083, 1083, 1083, 1083, 1155, 1155, 1155, 1155, 1182, 1182, 1182, 1182, 1426, 1426, 1426, 1426, 1455, 1455, 1455, 1455], "q = (1/2, 1/2, 1/2)": [66, 66, 66, 66, 90, 90, 90, 90, 106, 106, 106, 106, 114, 114, 114, 114, 129, 129, 129, 129, 195, 195, 195, 195, 209, 209, 209, 209, 235, 235, 235, 235, 256, 256, 256, 256, 439, 439, 439, 439, 452, 452, 452, 452, 537, 537, 537, 537, 539, 539, 539, 539, 688, 688, 688, 688, 689, 689, 689, 689, 892, 892, 892, 892, 895, 895, 895, 895, 1267, 1267, 1267, 1267, 1270, 1270, 1270, 1270, 1424, 1424, 1424, 1424, 1432, 1432, 1432, 1432], "q = (0, 1/2, 1/2)": [67, 67, 67, 67, 90, 90, 90, 90, 106, 106, 106, 106, 112, 112, 112, 112, 131, 131, 131, 131, 189, 189, 189, 189, 213, 213, 213, 213, 236, 236, 236, 236, 256, 256, 256, 256, 438, 438, 438, 438, 452, 452, 452, 452, 536, 536, 536, 536, 539, 539, 539, 539, 688, 688, 688, 688, 689, 689, 689, 689, 892, 892, 892, 892, 896, 896, 896, 896, 1266, 1266, 1266, 1266, 1271, 1271, 1271, 1271, 1424, 1424, 1424, 1424, 1432, 1432, 1432, 1432], "q = (0, 1/2, 0)": [75, 75, 86, 86, 88, 88, 95, 95, 97, 97, 106, 106, 112, 112, 115, 115, 123, 123, 125, 125, 177, 177, 191, 191, 211, 211, 219, 219, 223, 223, 233, 233, 252, 252, 274, 274, 434, 434, 443, 443, 447, 447, 456, 456, 535, 535, 538, 538, 538, 538, 541, 541, 669, 669, 670, 670, 705, 705, 705, 705, 889, 889, 893, 893, 895, 895, 897, 897, 1248, 1248, 1251, 1251, 1280, 1280, 1302, 1302, 1419, 1419, 1423, 1423, 1430, 1430, 1446, 1446], "q = (1/2, 1/2, 0)": [80, 80, 81, 81, 89, 89, 92, 92, 99, 99, 104, 104, 109, 109, 118, 118, 125, 125, 125, 125, 182, 182, 190, 190, 206, 206, 219, 219, 226, 226, 233, 233, 252, 252, 272, 272, 438, 438, 442, 442, 450, 450, 452, 452, 535, 535, 537, 537, 540, 540, 540, 540, 669, 669, 670, 670, 705, 705, 705, 705, 891, 891, 893, 893, 895, 895, 896, 896, 1249, 1249, 1250, 1250, 1289, 1289, 1291, 1291, 1422, 1422, 1423, 1423, 1430, 1430, 1443, 1443]}, "dispersion_cm-1": {"(ζ, 0, 0)": {"ζ = 0": [0, 0, 0, 40, 63, 63, 67, 74, 87, 90, 92, 93, 98, 119, 119, 128, 134, 139, 141, 145, 146, 149, 154, 159, 179, 186, 194, 195, 199, 201, 215, 247, 255, 259, 285, 288, 304, 308, 309, 314, 366, 375, 378, 385, 627, 630, 631, 632, 656, 656, 657, 659, 664, 665, 691, 691, 704, 706, 709, 712, 718, 720, 745, 748, 1081, 1082, 1084, 1084, 1154, 1154, 1155, 1155, 1177, 1182, 1184, 1185, 1392, 1406, 1435, 1442, 1465, 1472, 1568, 1575], "ζ = 1/4*": [14, 28, 36, 43, 66, 67, 68, 69, 84, 87, 93, 94, 97, 117, 119, 126, 130, 134, 138, 140, 149, 149, 155, 159, 180, 184, 195, 197, 199, 210, 213, 241, 256, 258, 286, 288, 306, 308, 309, 313, 369, 375, 377, 383, 627, 630, 631, 631, 656, 657, 657, 659, 664, 665, 691, 691, 704, 706, 710, 712, 719, 720, 745, 748, 1082, 1082, 1084, 1084, 1154, 1154, 1155, 1155, 1178, 1183, 1183, 1185, 1394, 1404, 1436, 1441, 1466, 1471, 1569, 1574], "ζ = 1/2": [27, 27, 52, 52, 70, 70, 74, 74, 82, 82, 91, 91, 97, 97, 121, 121, 133, 133, 136, 136, 150, 150, 157, 157, 182, 182, 196, 196, 207, 207, 226, 226, 257, 257, 286, 286, 308, 308, 309, 309, 376, 376, 376, 376, 629, 629, 631, 631, 656, 656, 658, 658, 664, 664, 691, 691, 705, 705, 711, 711, 719, 719, 746, 746, 1082, 1082, 1084, 1084, 1154, 1154, 1156, 1156, 1181, 1181, 1184, 1184, 1399, 1399, 1439, 1439, 1469, 1469, 1572, 1572]}, "(0, ζ, 0)": {"ζ = 0": [0, 0, 0, 40, 63, 63, 67, 74, 88, 90, 92, 93, 98, 119, 119, 128, 139, 141, 145, 146, 149, 154, 159, 172, 175, 179, 186, 194, 199, 201, 211, 215, 255, 259, 287, 288, 304, 308, 314, 323, 366, 375, 378, 385, 630, 631, 632, 639, 656, 656, 657, 659, 664, 665, 691, 703, 704, 706, 709, 712, 718, 720, 745, 752, 1081, 1082, 1084, 1084, 1154, 1155, 1155, 1177, 1182, 1184, 1185, 1318, 1392, 1395, 1406, 1435, 1451, 1465, 1472, 1575], "ζ = 1/4*": [41, 57, 64, 72, 81, 83, 88, 91, 98, 98, 100, 106, 107, 109, 116, 125, 126, 139, 143, 144, 170, 178, 180, 181, 183, 197, 215, 216, 219, 221, 227, 232, 253, 259, 280, 284, 340, 345, 345, 357, 398, 400, 402, 418, 557, 559, 563, 570, 639, 639, 644, 646, 673, 673, 674, 675, 688, 690, 719, 719, 781, 795, 796, 801, 992, 995, 1000, 1004, 1195, 1196, 1225, 1235, 1239, 1258, 1260, 1313, 1394, 1401, 1408, 1431, 1444, 1454, 1460, 1503], "ζ = 1/2": [75, 75, 86, 86, 88, 88, 95, 95, 97, 97, 106, 106, 112, 112, 115, 115, 123, 123, 125, 125, 177, 177, 191, 191, 211, 211, 219, 219, 223, 223, 233, 233, 252, 252, 274, 274, 434, 434, 443, 443, 447, 447, 456, 456, 535, 535, 538, 538, 538, 538, 541, 541, 669, 669, 670, 670, 705, 705, 705, 705, 889, 889, 893, 893, 895, 895, 897, 897, 1248, 1248, 1251, 1251, 1280, 1280, 1302, 1302, 1419, 1419, 1423, 1423, 1430, 1430, 1446, 1446]}, "(0, 0, ζ)": {"ζ = 0": [0, 0, 0, 40, 63, 63, 67, 74, 87, 90, 92, 96, 98, 119, 127, 128, 134, 141, 143, 145, 146, 149, 154, 159, 172, 179, 186, 194, 201, 211, 215, 255, 256, 259, 285, 288, 308, 309, 310, 314, 366, 375, 378, 385, 627, 630, 631, 632, 656, 656, 657, 659, 665, 688, 691, 691, 704, 706, 709, 712, 720, 737, 745, 748, 1081, 1082, 1084, 1084, 1154, 1154, 1155, 1155, 1177, 1182, 1184, 1185, 1392, 1395, 1406, 1435, 1442, 1470, 1472, 1575], "ζ = 1/4*": [25, 25, 45, 54, 59, 59, 73, 76, 83, 89, 90, 96, 102, 108, 124, 124, 133, 135, 142, 143, 148, 152, 156, 159, 173, 180, 187, 193, 202, 221, 231, 241, 251, 268, 282, 283, 308, 310, 310, 313, 367, 373, 380, 385, 627, 630, 631, 632, 656, 656, 657, 659, 672, 688, 690, 690, 705, 707, 708, 711, 723, 738, 742, 746, 1082, 1083, 1084, 1084, 1154, 1155, 1155, 1155, 1178, 1181, 1184, 1185, 1394, 1397, 1412, 1440, 1445, 1461, 1468, 1532], "ζ = 1/2": [45, 45, 46, 46, 76, 76, 76, 76, 84, 84, 90, 90, 101, 101, 115, 115, 132, 132, 142, 142, 151, 151, 158, 158, 177, 177, 189, 189, 221, 221, 235, 235, 265, 265, 275, 275, 309, 309, 311, 311, 370, 370, 382, 382, 628, 628, 632, 632, 656, 656, 658, 658, 684, 684, 689, 689, 707, 707, 709, 709, 733, 733, 741, 741, 1083, 1083, 1083, 1083, 1155, 1155, 1155, 1155, 1180, 1180, 1185, 1185, 1396, 1396, 1449, 1449, 1455, 1455, 1456, 1456]}}, "density_of_states": {"bin_width_cm-1": 100, "percent_of_modes": [12, 19, 12, 6, 4, 5, 11, 6, 2, 2, 2, 3, 7, 1, 9, 0]}, "mean_frequency_cm-1": 563, "mean_frequency_by_element_cm-1": {"Eu": 99, "B": 901, "O": 510}, "debye_temperature_of_the_mean_frequency_K": 1081, "widest_gap_cm-1": 74, "branch_groups": [{"branches": 36, "range_cm-1": [0, 288], "kinetic_energy_percent": {"O": 58, "Eu": 33}}, {"branches": 8, "range_cm-1": [304, 457], "kinetic_energy_percent": {"O": 87, "B": 13}}, {"branches": 24, "range_cm-1": [518, 1084], "kinetic_energy_percent": {"O": 61, "B": 39}}, {"branches": 8, "range_cm-1": [1154, 1318], "kinetic_energy_percent": {"B": 60, "O": 40}}, {"branches": 8, "range_cm-1": [1392, 1575], "kinetic_energy_percent": {"B": 72, "O": 28}}], "zero_point_energy_meV_per_atom": 104.8, "vibrational_free_energy_meV_per_atom": {"50 K": 104, "100 K": 103, "200 K": 93, "298 K": 77, "600 K": 0, "1000 K": -151}, "vibrational_entropy_J_per_K_mol_atoms": {"50 K": 1.8, "100 K": 5.7, "200 K": 12.5, "298 K": 18.0, "600 K": 30.5, "1000 K": 41.6}, "isochoric_heat_capacity_J_per_K_mol_atoms": {"50 K": 3.7, "100 K": 7.6, "200 K": 12.1, "298 K": 15.2, "600 K": 20.5, "1000 K": 23.0}, "isochoric_specific_heat_at_298_K_J_per_g_K": 0.447, "mean_on_site_force_constant_N_per_m": {"Eu": 108, "B": 640, "O": 388}, "rms_displacement_along_one_axis_at_298_K_Å": {"Eu": 0.089, "B": 0.093, "O": 0.112}, "rms_displacement_along_one_axis_at_0_K_Å": {"Eu": 0.036, "B": 0.056, "O": 0.063}, "rms_displacement_by_axis_at_298_K_Å": {"Eu": {"a": 0.085, "b": 0.084, "c": 0.097}, "B": {"a": 0.078, "b": 0.071, "c": 0.123}, "O": {"a": 0.083, "b": 0.081, "c": 0.155}}}, "structure": {"cell": {"a": 12.044, "b": 4.34, "c": 6.533}, "sites": [["Eu", "4c", 0, 0.2373, 0.25], ["B", "8d", 0.1944, 0.3281, 0.6271], ["O", "8d", 0.0911, 0.2329, 0.5949], ["O", "8d", 0.2111, 0.3525, 0.1479]], "relaxed_in": "r²SCAN", "starting_structure": "a measured one from the Crystallography Open Database"}, "ground_state": {"method": "r²SCAN", "program": "dft", "energy_above_hull_meV_per_atom": 11, "magnetic_order": "ferromagnetic", "kind_of_order_is_decided_in_this_method": false}, "notes_on_the_results": {"notes": ["The optical frequencies at Γ are without the shift of the longitudinal modes, which takes none above the highest.", "The zone's boundary is listed only where a wave doubles the cell. The softest mode there has 71% of its kinetic energy on Eu and 23% on O, and moves the atoms mostly along c.", "The forces are those of its calculated ferromagnetic order at 0 K.", "The remaining notes are on the crystal's structure and ground state.", "Going by its formulas, the lowest mixture of competing phases holds more trivalent Eu than the crystal does. r²SCAN binds that ion too weakly, and so puts the crystal too low against that mixture.", "The magnetic order is undecided, since the lowest states are too close to rank with confidence.", "The gap depends on the order: in r²SCAN and on the same k-points, another state, with opposed spins and no net moment, has a gap that is 0.09 eV wider."]}, "run_times": {"this_property": ["r²SCAN single point, 100 runs (spin-polarised): from 41 s (28 atoms, 192 k-points) to 4.1 min (56 atoms, 96 k-points) on 16 vCPUs (AMD EPYC), summing to 4.7 h.", "PBEsol+U single point, 2 runs (28 atoms, spin-polarised): 12 s (24 k-points) and 1.7 min (126 k-points) on 4 vCPUs.", "PBEsol+U relaxation (28 atoms, 24 k-points, spin-polarised, 6 steps): 36 s on 4 vCPUs (Intel Xeon 6975P-C).", "PBEsol+U single point with band energies, 2 runs (28 atoms, 126 k-points, spin-polarised): 32 s (bands at 14 k-points) and 3.3 min (bands at 69 k-points) on 4 vCPUs (Intel Xeon).", "PBEsol+U DFPT permittivity and Born charges with their ground state (28 atoms, 24 k-points, further k-points of its own for the field's response, spin-polarised): 45 s on 16 vCPUs (AMD EPYC).", "phonopy, phonon spectrum and thermal properties from given force constants (28 atoms): 8 s on 4 vCPUs (AMD EPYC).", "phonopy, phonon density of states from given force constants (28 atoms): 5 s on 4 vCPUs (AMD EPYC).", "phonopy, phonon dispersion from given force constants (28 atoms): 4 s on 4 vCPUs (AMD EPYC).", "Together these used 76 vCPU-hours."]}}